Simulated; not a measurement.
{"formula": "Zr3BBi", "space_group": "Cmcm", "property": "optical response and colour of a metal", "method": {"name": "r²SCAN", "program": "dft", "known_error": "In our tests on 21 metals, its reflectance near 633 nm missed the measured one by 4 percentage points in the median, but by 19 to 28 in copper, TiN and AuAl₂, and in an earlier test by 38 in VN."}, "notes": ["The spectrum is that of independent particles, without local fields or spin–orbit coupling. The free electrons' damping isn't calculated, but taken as 0.1 eV. The transitions between bands are smeared by 0.1 eV, and their lifetimes, which would smooth peaks and dips, are left out.", "A reflectance is a flat surface's at normal incidence, and the colour is that of its mirror reflection in daylight. They and ε are means over polarisations. The film is free-standing and has that mean ε, and the sunlight is AM1.5G. The sphere is far smaller than the wavelength, and a value for a range is a mean over photon energy.", "The lowest plasmon is taken as the first energy at which ε₁ rises through zero with an ε₂ under 2, or under 5 if that zero is sharp. The strongest peak of energy loss can lie far higher. Over 8 eV ε₁ often grazes zero, so the plasmon can be many eV wide, and another zero could have counted. Its energy hasn't been tested against measurement."], "values": {"unscreened_plasma_energy_of_free_electrons_eV": 3.4, "least_unscreened_plasma_energy_over_polarisations_eV": 3.02, "polarisation_of_plasmon_and_onset": "along a", "lowest_plasmon_eV": 16.99, "interband_onset_eV": null, "reflectance_percent": {"450 nm": 45, "550 nm": 46, "633 nm": 49, "650 nm": 48}, "permittivity_at_633_nm": {"ε1": 5.7, "ε2": 19}, "interband_ε2": {"0.5 eV": 35, "0.75 eV": 21, "1 eV": 19, "1.25 eV": 21, "1.5 eV": 22, "2 eV": 19, "3 eV": 14, "5 eV": 11}, "colour_CIELAB": {"L*": 74, "a*": 3, "b*": 2, "C*": 4}, "sunlight_absorbed_by_an_opaque_piece_percent": 50, "daylight_through_a_10_nm_film_percent": 27, "width_of_hyperbolic_range_eV": 0.0, "absorption_of_a_small_sphere_in_water_um2_per_um3": {"400 to 700 nm": 14, "700 to 1350 nm": 5.4}, "mean_interband_ε2_from_800_to_2500_nm": 22}, "structure": {"cell": {"a": 3.704, "b": 11.691, "c": 9.368}, "sites": [["Zr", "4c", 0, 0.0434, 0.25], ["Zr", "8f", 0, 0.3724, 0.0443], ["B", "4a", 0, 0, 0], ["Bi", "4c", 0, 0.7508, 0.25]], "relaxed_in": "r²SCAN", "starting_structure": "a guess, made by putting other elements into another crystal's structure, and relaxing or resizing it with learned potentials"}, "ground_state": {"method": "r²SCAN", "program": "dft", "energy_above_hull_meV_per_atom": 0, "magnetic_order": "none"}, "notes_on_the_results": {"notes": ["The free electrons' plasma energy is 3.40 eV (4.0 along a, 3.0 along b and 3.1 along c). The plasmon is given for light polarised along a, where the crystal conducts best. That polarisation's ε₁ first rises through zero at 1.00 eV, but with an ε₂ of 19 that is too damped to count as a plasmon. The lowest zero that is sharp, or has little loss, is the plasmon at 16.99 eV.", "For light polarised along a, the ε₂ of the transitions between bands is already over 1 at 0.3 eV, the lowest energy that is looked at, so no onset is given. A clear window, in which it stays under 1 just above the plasmon, is looked for only where the plasmon lies under 5 eV.", "At 633 nm, depending on the polarisation, it reflects 48% along a, 48% along b and 50% along c, a contrast of 2 points.", "The absorption of a small sphere of it in water has no strong, clear peak between 0.5 and 5 eV, but rises to 45 μm² per μm³ by 5 eV. The sphere's plasmon needs ε₁ near −3.5 and a small ε₂.", "From 3.80 eV to 5.68 eV, ε₁ is negative for one polarisation and positive for another, and that is the widest of several such stretches. But to count as hyperbolic it has to be larger in size than ε₂ in both, and no such range is 0.05 eV wide. Within that stretch it comes nearest at 5.24 eV, where ε is −1.5 + 10i along a, 2.0 + 12i along b and 0.28 + 10i along c."]}, "run_times": {"this_property": ["r²SCAN single point with independent-particle optics (10 atoms, 288 k-points, 144-point k-mesh for the optics, 145 bands, k·p interpolation between the k-points): 74 s on 4 vCPUs (AMD EPYC)."]}}